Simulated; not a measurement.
{"formula": "Ta2VAu2", "space_group": "I4/mmm", "property": "electric field gradients and quadrupole couplings", "method": {"name": "r²SCAN", "program": "dft", "known_error": "These runs use's own PAW data, which differ from the ground state's."}, "notes": ["The gradients are for atoms at rest. Vzz is the tensor's principal value of largest size. A coupling is the size of eQVzz/h, for the isotope's tabulated quadrupole moment Q (Stone, IAEA, INDC(NDS)-0833, 2021).", "Spin–orbit coupling is left out, which can move the gradients at and beside Ta and Au. In our tests it moved some heavy elements' by next to nothing, and Bi's in Bi₂Se₃ by over half."], "caution": "Some of these results are doubtful; see the notes after them.", "structure": {"cell": {"a": 3.289, "c": 15.408}, "sites": [["Ta", "4e", 0, 0, 0.4049], ["V", "2a", 0, 0, 0], ["Au", "4e", 0, 0, 0.1962]], "relaxed_in": "r²SCAN", "starting_structure": "a calculated one from the Open Quantum Materials Database"}, "values": {"sites": {"Ta": {"Vzz_1e21_V_per_m2": 6.67, "asymmetry": 0.0, "isotope": "181Ta", "quadrupole_coupling_size_MHz": 511, "highest_NQR_line_MHz": 110}, "V": {"Vzz_1e21_V_per_m2": 3.04, "asymmetry": 0.0, "isotope": "51V", "quadrupole_coupling_size_MHz": 3.83, "highest_NQR_line_MHz": 0.82}, "Au": {"Vzz_1e21_V_per_m2": -12.7, "asymmetry": 0.0, "Vzz_axis": "along c (towards a neighbouring V)", "isotope": "197Au", "quadrupole_coupling_size_MHz": 168, "highest_NQR_line_MHz": 83.8}}}, "ground_state": {"method": "r²SCAN", "program": "dft", "energy_above_hull_meV_per_atom": 18, "magnetic_order": "none"}, "notes_on_the_results": {"notes": ["By Löwdin's projections in the DFT code, Au's d orbitals hold 9.55 electrons, and dxy + dx²−y² − (dxz + dyz)/2 − dz² is +0.03, with z along the axis of Vzz. These counts move charge from anions to cations, so they compare only between sites with like neighbours, and to about 0.03 electron. A positive imbalance makes Vzz more positive, but uneven p orbitals, which aren't counted, often outweigh it.", "The gradient at Au is less sure than the known error says. Those of linear gold(I) were 11 to 38% too small, and those of square-planar gold(III) up to 1.9 mm/s off, most of all where the measured one is near zero.", "At Ta and V, a coarser mesh of k-points may change the gradient by up to a quarter, or by 0.04 × 10²¹ V/m² where it is small."]}, "run_times": {"this_property": ["r²SCAN single point with electric field gradients (5 atoms, 5,400 k-points): 92 s on 4 vCPUs (Intel Xeon).", "r²SCAN single point with electric field gradients on a coarser k-mesh as a check (5 atoms, 2,352 k-points): 52 s on 4 vCPUs (Intel Xeon).", "r²SCAN single point (5 atoms, 1,125 k-points): 11 s on 4 vCPUs (AMD EPYC).", "Together these used 10 vCPU-minutes."]}}